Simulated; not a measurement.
{"formula": "C10H12FeN6O2PdS4", "space_group": "P-1", "property": "refractive index and optical absorption", "method": {"name": "r²SCAN+rVV10 by independent particles, moved to HSE06's gap, without excitons, local fields, phonons or spin–orbit coupling", "program": "dft", "known_error": "We have no test on magnets, and in our tests on 54 other crystals with direct gaps over 1.2 eV, it missed the refractive index measured below the gap by 3% on average."}, "notes": ["HSE06 can hold up moments and open a false gap in a compound that is really a metal, as many with one d electron or a mixed valence are.", "The onsets share the error of HSE06's gap. In our tests on 44 magnetic insulators of 3d metals, HSE06 missed the measured gap, mostly an edge of absorption, by 0.7 eV on average, and was usually too wide.", "The remaining notes are on the crystal's structure and ground state.", "Without a U, the gap in r²SCAN+rVV10 of a compound with moments on an open d shell can be several times too narrow.", "r²SCAN+rVV10 can choose the wrong magnetic order, or give one to a crystal that really has none."], "caution": "Some of these results are doubtful; see the notes after them.", "values": {"refractive_index_at_long_wavelengths": 2.2, "electronic_permittivity": 4.96, "refractive_index_at_589_nm": 0.84, "refractive_index_at_589_nm_by_polarisation": {"at 3° from c": 0.05, "at 53° from a": 0.69, "at 33° from b": 1.77}, "birefringence_at_long_wavelengths": 0.79, "birefringence_at_589_nm": 1.728, "abbe_number": null, "onset_of_direct_absorption_at_1_per_μm_eV": 1.39, "onset_above_band_gap_eV": 0.0, "onset_of_direct_absorption_at_10_per_μm_eV": 1.51, "direct_absorption_at_589_nm_per_μm": null, "efficiency_of_an_ideal_solar_cell_0.5_μm_thick_by_direct_absorption_percent": 26.1}, "structure": {"cell": {"a": 7.306, "b": 7.803, "c": 8.214, "alpha": 90.89, "beta": 92.73, "gamma": 69.87}, "sites": [["Fe", "1a", 0, 0, 0], ["Pd", "1h", 0.5, 0.5, 0.5], ["C", "2i", 0.0147, 0.4263, 0.3509], ["C", "2i", 0.0167, 0.3245, 0.4888], ["C", "2i", 0.2853, 0.8932, 0.3241], ["C", "2i", 0.3004, 0.1841, 0.9176], ["C", "2i", 0.3597, 0.6885, 0.8396], ["O", "2i", 0.0967, 0.2095, 0.921], ["N", "2i", 0.0023, 0.3982, 0.6373], ["N", "2i", 0.1868, 0.9537, 0.2075], ["N", "2i", 0.2233, 0.8064, 0.884], ["H", "2i", 0.0267, 0.366, 0.2301], ["H", "2i", 0.0362, 0.2739, 0.8173], ["H", "2i", 0.0296, 0.1822, 0.4793], ["H", "2i", 0.3191, 0.314, 0.8929], ["H", "2i", 0.3664, 0.1345, 0.0369], ["H", "2i", 0.3701, 0.0851, 0.824], ["S", "2i", 0.4175, 0.8179, 0.4919], ["S", "2i", 0.4465, 0.4784, 0.2166]], "relaxed_in": "r²SCAN+rVV10", "starting_structure": "a measured one from the Crystallography Open Database"}, "ground_state": {"method": "r²SCAN+rVV10", "program": "dft", "energy_above_hull_meV_per_atom": 281, "magnetic_order": "antiferromagnetic"}, "notes_on_the_results": {"notes": ["Every transition is moved up by 1.10 eV, which makes the least direct gap 1.39 eV, as in HSE06. That is also its band gap.", "The transition across r²SCAN+rVV10's least direct gap is weak: its Kane energy 2|p|²/m is 0.33 eV, as a mean over polarisations. The first transition at that point whose mean Kane energy is 1 eV or more lies 2.30 eV higher.", "Some polarisation reaches 1 per μm at 1.39 eV, but from 2.17 to 2.88 eV none does, and only at 3.12 eV do they all. The first polarisation lies at 51° from b and the last nearly perpendicular to the bc plane, 41° apart. In between, the strongest absorption falls back to 0.00 per μm, at 2.72 eV.", "Up to 8 eV, the mean ε₂, smoothed, has peaks of 7.4 at 1.8 eV, 3.3 at 4.4 eV, 2.3 at 5.8 eV and 4.4 at 7.3 eV.", "Light of 589 nm lies above the direct gap, so the index there is the real part of a complex one, which we haven't tested and which can change fast with the wavelength. The mean index rises by 0.1614 from 656 to 486 nm, for an Abbe number of -0.9, which doesn't count, since the crystal absorbs at or near those wavelengths.", "The mean indices, the absorption, its onsets and the efficiency are from n and k averaged over the three principal polarisations, whose permittivities are the eigenvalues of the complex tensor. The electronic permittivity is the mean of those eigenvalues in the static limit, and so needn't be the mean index squared. At 589 nm the three polarisations have indices of 0.05, 0.69 and 1.77, and coefficients 4πk/λ of 22, 0.66 and 0.05 per μm. The onsets that are given for single polarisations are for linear ones, which needn't be these. Where the polarisations differ much, a real film or powder can be far from their mean, depending on its grains' size and orientation. For the first polarisation, ε₁ is negative, and a flat face would reflect 91% of the light, so the coefficient says how fast light dies away inside the crystal, and not how much of a beam is absorbed. No mean absorption is given at that wavelength, since at least one polarisation both absorbs and has a negative ε₁, with a reflectance of over 90%, so its coefficient is no fair measure of its absorption. Strong transitions at lower photon energies push at least one polarisation's ε₁ near or below zero there. Local fields and those transitions' lifetimes would move and weaken that resonance, so the values at this wavelength are only rough.", "Sunlight (AM1.5G) offers 33.4 mA/cm² above the band gap of 1.39 eV, of which a film 500 nm thick on a mirror, with no reflection at its front, absorbs 26.1. With only the radiative loss of a perfect absorber with that gap, a film's efficiency would be 26.1%. That is as uncertain as the absorption near the edge.", "The shift exceeds the gap that it corrects, so the strength of the absorption near the edge is uncertain. Where that absorption is strong, the index is uncertain too, even at long wavelengths. In a magnet one shift for all transitions is crude, and those within an ion's own shell, which colour many such crystals, are missing. Local fields would lower the index and the absorption most for light polarised perpendicular to its layers. In our tests on four layered semiconductors, that index less the one within the layers was 0.2 to 0.6 too high, so a large birefringence may be half the real one, and a small one many times too small or of the wrong sign.", "The remaining notes are on the crystal's structure and ground state.", "Its volume ends 5% smaller than in the measured structure from which it began. The calculation leaves out thermal and zero-point expansion."]}, "run_times": {"this_property": ["HSE06 single point with band energies (72 atoms, 8 k-points, bands at 5 k-points, spin-polarised): 2.6 min on 32 vCPUs (AMD EPYC).", "r²SCAN+rVV10 single point with independent-particle optics, 2 runs (72 atoms, 60 k-points, spin-polarised): 3.5 min (1 k-point for the optics, 101 empty bands) and 1.8 h (216 empty bands) on 16 vCPUs (AMD EPYC).", "Together these used 31 vCPU-hours."]}}